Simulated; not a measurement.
{"formula": "Ca3Al2Sn2", "space_group": "Immm", "property": "plasma frequency and Fermi velocity", "method": {"name": "r²SCAN", "program": "The DFT code and BoltzTraP2 26.3.1", "known_error": "In our tests on 28 metals, its plasma frequencies missed the measured ones by 13% in the median and were mostly too high, most of all in the magnets Fe and FeSn, at 1.7 and 2.6 times the measured."}, "notes": ["BoltzTraP2 interpolated the bands from 192 irreducible k-points. The sums over the Fermi surface are at 300 K, without spin–orbit coupling. The plasma frequency is Drude's, unscreened. All electrons are taken to have one mean free path λ, which isn't calculated. Correlations that make electrons heavier are left out."], "structure": {"cell": {"a": 4.375, "b": 4.692, "c": 19.216}, "sites": [["Ca", "2a", 0, 0, 0], ["Ca", "4j", 0.5, 0, 0.1832], ["Al", "4i", 0, 0, 0.435], ["Sn", "4j", 0.5, 0, 0.3543]], "relaxed_in": "r²SCAN", "starting_structure": "a calculated one from the Alexandria database"}, "values": {"plasma_frequency_eV": 2.58, "rms_fermi_velocity_1e5_m_per_s": 5.24, "resistivity_times_mean_free_path_1e-16_ohm_m2": 40.1, "lowest_plasma_frequency_eV": 1.13, "highest_plasma_frequency_eV": 3.08, "resistivity_times_mean_free_path_along_best_axis_1e-16_ohm_m2": 25.6, "resistivity_times_mean_free_path_along_worst_axis_1e-16_ohm_m2": 214}, "ground_state": {"method": "r²SCAN", "program": "dft", "energy_above_hull_meV_per_atom": 10, "magnetic_order": "none"}, "notes_on_the_results": {"notes": ["The plasma frequency is 3.08 eV along b, 3.04 along a and 1.13 along c, with a root mean square of 2.58. On their own k-mesh, these sums have 0.26 states per eV and atom at the Fermi level.", "The resistivity times λ is 25.6 × 10⁻¹⁶ Ω m² along a, 32.2 along b and 214 along c, with a harmonic mean of 40.1."]}, "run_times": {"this_property": ["r²SCAN single point with band energies (7 atoms, 243 k-points, bands at 76 k-points): 12 s on 4 vCPUs (AMD EPYC).", "r²SCAN single point with band energies, 2 runs (7 atoms, 243 k-points): 8 s (bands at 192 k-points) and 11 s (bands at 320 k-points) on 16 vCPUs (AMD EPYC).", "BoltzTraP2, band interpolation and Boltzmann transport, 2 runs (7 atoms, 3 bands): 2 s (76 irreducible k-points) and 3 s (192 irreducible k-points) on 4 vCPUs (AMD EPYC).", "Together these used 6.2 vCPU-minutes."]}}